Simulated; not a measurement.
{"formula": "Hf3Rh4As4", "space_group": "Pm", "property": "Bader charges", "method": {"name": "r²SCAN, with Bader's analysis of the density", "program": "our DFT code", "known_error": "In our tests on over 100 crystals, our DFT code's and VASP's mean charges of an element differed by 0.01 e in the median, and by about 0.3 e at most, in perchlorates, where our DFT code's match a calculation with all the electrons."}, "notes": ["Sites are numbered by element in the order of the structure's list, and are given only where an element's atoms differ by 0.05 e or more.", "A Bader charge is not an oxidation state: in a salt it's usually smaller, and in an alloy it also counts how the atoms share the space.", "Our own script averages the atoms' charges, and gives any maximum of the density on a bond between two like atoms of a non-metal or metalloid to those atoms.", "Electrons between the atoms, as in an electride, count as an atom's unless the density has a maximum there.", "The values leave out spin–orbit coupling."], "structure": {"cell": {"a": 6.411, "b": 3.952, "c": 7.479, "beta": 90.64}, "sites": [["Hf", "1a", 0, 0, 0], ["Hf", "1a", 0.4892, 0, 0.85], ["Hf", "1b", 0.5524, 0.5, 0.4809], ["Rh", "1a", 0.3973, 0, 0.2268], ["Rh", "1a", 0.8721, 0, 0.6193], ["Rh", "1b", 0.1979, 0.5, 0.7366], ["Rh", "1b", 0.6811, 0.5, 0.1076], ["As", "1a", 0.2461, 0, 0.5306], ["As", "1a", 0.785, 0, 0.3008], ["As", "1b", 0.2778, 0.5, 0.069], ["As", "1b", 0.7949, 0.5, 0.7932]], "relaxed_in": "r²SCAN", "starting_structure": "a calculated one from the Open Quantum Materials Database"}, "values": {"mean_charges_e": {"Hf": 1.73, "Rh": -0.66, "As": -0.64}, "charges_of_unlike_sites_e": {"Hf1": 1.7, "Hf2": 1.71, "Hf3": 1.77, "Rh1": -0.61, "Rh2": -0.59, "Rh3": -0.76, "Rh4": -0.67, "As1": -0.56, "As2": -0.54, "As3": -0.64, "As4": -0.82}, "mean_basin_volumes_Å3": {"Hf": 13.5, "Rh": 18.1, "As": 19.1}}, "ground_state": {"method": "r²SCAN", "program": "our DFT code", "energy_above_hull_meV_per_atom": 88, "magnetic_order": "none"}, "run_times": {"this_property": ["Our DFT code, r²SCAN single point with Bader charges (11 atoms, 480 k-points): 33 s on 16 vCPUs (Intel Xeon)."]}}